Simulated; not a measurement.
{"formula": "Y3Al5O12", "space_group": "Ia-3d", "property": "point defect", "of": {"defect": "Al on Y's site"}, "method": {"name": "HSE06 supercell at one k-point, with the atoms held where r²SCAN left them after a search in PBEsol, and corrected for its size", "program": "VASP 6.6.1, with our DFT code for the band gap and the permittivities, and pydefect 0.10.1 for the correction", "known_error": "This sort of defect wasn't checked systematically, but donors' levels deeper than 0.1 eV were 0.3 eV from measured ones on average, and anion vacancies' 0.5 eV; it binds localised holes less deeply than our study in r²SCAN, by up to 2 eV in the widest gaps."}, "notes": ["The remaining notes are on the crystal's structure and ground state.", "The gap in r²SCAN is typically 20 to 30% too narrow, by our tests."], "caution": "Some of these results are doubtful; see the notes after them.", "structure": {"cell": {"a": 12.01}, "sites": [["Y", "24c", 0.125, 0, 0.25], ["Al", "16a", 0, 0, 0], ["Al", "24d", 0.375, 0, 0.25], ["O", "96h", 0.0307, 0.0504, 0.6489]], "relaxed_in": "r²SCAN", "starting_structure": "a measured one from the Crystallography Open Database"}, "values": {"host_band_gap_eV": 6.25, "stable_charges": [2, 1, 0], "transition_levels": [{"charges": "+2/+1", "above_valence_band_eV": 0.34, "below_conduction_band_eV": 5.91}, {"charges": "+1/0", "above_valence_band_eV": 0.86, "below_conduction_band_eV": 5.39}]}, "ground_state": {"method": "r²SCAN", "program": "our DFT code", "energy_above_hull_meV_per_atom": 0, "magnetic_order": "none"}, "notes_on_the_results": {"notes": ["Charges from +4 to −2 were calculated, in a supercell of 80 atoms whose images lie 10.4 Å apart. There, at one mean-value k-point, away from Γ, VASP relaxed 21 defect structures with PBEsol, and then, with r²SCAN, the best at each charge that the defect held. A relaxation stops, often at its first step in the second functional, once it is predicted to gain under 4 meV more in the first or 8 meV in the second, and that gain is counted. One that runs out of steps may have up to 50 meV left. The size correction (after Kumagai and Oba) uses a static permittivity of 11.1.", "VASP then ran HSE06 on three of the defect's structures and on the perfect cell, with the atoms held. Those are the states that were stable in r²SCAN or might become so, and the hybrid hasn't tested any other charge. The valence-band top is the perfect cell's highest level, moved by r²SCAN's step from its k-point to the true top, and the gap of 6.3 eV is HSE06's by our DFT code.", "As the Fermi level rises through the gap, the defect's charge goes from +2 to +1, then 0. (+2/+1) lies 0.34 eV above the valence-band top and 5.91 eV below the conduction-band bottom. (+1/0) lies 0.86 eV above the valence-band top and 5.39 eV below the conduction-band bottom. No negative state was found to be stable in the gap.", "Counting from the valence-band top, the study from r²SCAN's energies, in the same gap, has (+1/0) at 1.52 eV. That study's energy at a charge of +1 isn't plain r²SCAN's, whose self-interaction tends to spread a carrier. The trapped hole's energy is taken from its orbital, as calculated in the same structure without that carrier.", "At a charge of 0, it has 5 O at 1.88 to 2.05 Å, where Y had 8 O at 2.31 to 2.44 Å, and lies 0.7 Å off the site. At a charge of +1, with one unpaired electron and 72% of the atoms' spin on one O, it has 5 O at 1.84 to 1.98 Å, where Y had 8 O at 2.31 to 2.44 Å, and lies 0.8 Å off the site. At a charge of +2, it has 5 O at 1.85 to 1.96 Å, where Y had 8 O at 2.31 to 2.44 Å, and lies 0.8 Å off the site, and one O atom has moved 1.4 Å towards the defect's site.", "At a charge of +2, HSE06 leaves a force of 1.1 eV/Å, net of any in the perfect cell, on an atom, so that state might gain up to some tenths of an eV by relaxing. With self-interaction taken out, the study in r²SCAN traps a hole 1.52 eV from the valence-band top, at a charge of +1. Methods can differ by half an eV or more on such a carrier, even on one structure.", "An electron that might trap itself beside it wasn't sought. Places off the site weren't searched at a charge of 0, and so small an ion may lie lower at one. This Al has no valence electron left to give once the defect's charge is 0, so at +2 the further holes are on the host's atoms, some of which may have formed a new bond. Only the nearest neighbours are listed, so longer bonds may be left out.", "In the study in r²SCAN, the last hole at a charge of +2 is bound hardly more deeply, if at all, than one that traps itself in the perfect crystal, which gains 0.66 eV with its self-interaction avoided. So it may belong or pass to the host, and that charge may not be stable. HSE06 often makes so wide a gap too narrow, by a few tenths of an eV or, in the widest, by over 2 eV, so levels may lie further from one edge or both than is given, and one just inside the true gap may be missed."]}, "run_times": {"this_property": ["Our DFT code, r²SCAN single point (80 atoms, 3×3×3 k-mesh): 8 s on 16 vCPUs (AMD EPYC).", "Our DFT code, HSE06 single point (80 atoms, 2×2×2 k-mesh): 2.3 min on 16 vCPUs (AMD EPYC).", "Our DFT code, r²SCAN single point with band energies (80 atoms, 3×3×3 k-mesh, bands at 4 k-points): 28 s on 16 vCPUs (AMD EPYC).", "Our DFT code, r²SCAN DFPT Γ-point phonons, permittivity and Born charges with their ground state (80 atoms, 3×3×3 k-mesh): 4.1 min on one H100 GPU.", "pydefect, finite-size charge corrections, 34 runs: 2 to 4 s each on 4 vCPUs, summing to 97 s.", "Its runs, timed or not, include those on the perfect crystal, and the semilocal search for the defect's structures."]}}